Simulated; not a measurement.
{"formula": "Hf2Ni4GaAl", "space_group": "P-3m1", "property": "Bader charges", "method": {"name": "r²SCAN, with Bader's analysis of the density", "program": "our DFT code", "known_error": "In our tests on over 100 crystals, our DFT code's and VASP's mean charges of an element differed by 0.01 e in the median, and by about 0.3 e at most, in perchlorates, where our DFT code's match a calculation with all the electrons."}, "notes": ["Sites are numbered by element in the order of the structure's list, and are given only where an element's atoms differ by 0.05 e or more.", "A Bader charge is not an oxidation state: in a salt it's usually smaller, and in an alloy it also counts how the atoms share the space.", "Our own script averages the atoms' charges, and gives any maximum of the density on a bond between two like atoms of a non-metal or metalloid to those atoms.", "Electrons between the atoms, as in an electride, count as an atom's unless the density has a maximum there.", "The values leave out spin–orbit coupling."], "structure": {"cell": {"a": 4.043, "c": 8.003}, "sites": [["Hf", "2d", "1/3", "2/3", 0.2497], ["Ni", "2d", "1/3", "2/3", 0.5842], ["Ni", "2d", "1/3", "2/3", 0.9145], ["Ga", "1a", 0, 0, 0], ["Al", "1b", 0, 0, 0.5]], "relaxed_in": "r²SCAN", "starting_structure": "a calculated one from the Open Quantum Materials Database"}, "values": {"mean_charges_e": {"Hf": 1.69, "Ni": -1.26, "Ga": 0.01, "Al": 1.66}, "charges_of_unlike_sites_e": {"Ni1": -1.67, "Ni2": -0.85}, "mean_basin_volumes_Å3": {"Hf": 13.4, "Ni": 16.2, "Ga": 14.2, "Al": 7.4}}, "ground_state": {"method": "r²SCAN", "program": "our DFT code", "energy_above_hull_meV_per_atom": 0, "magnetic_order": "none"}, "run_times": {"this_property": ["Our DFT code, r²SCAN single point with Bader charges (8 atoms, 882 k-points): 54 s on 4 vCPUs (AMD EPYC)."]}}